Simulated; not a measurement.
{"series": "the step H in the O vacancy → the vacancy + H on a nearby anion, in a cell of charge +1, at the O vacancy of amorphous Al₂O₃ in a stack of Al₂O₃ on Al₀.₂₅Ga₀.₇₅N(0001), by its depth at interface 2, the N face, (000-1), of Al₀.₂₅Ga₀.₇₅N under Al₂O₃", "what_changes": "its depth, and with it the local bonds and strain, which differ from site to site", "about": "These values are gathered from the members' own records, and the series may have further members that aren't given here. A pair of members is compared in the methods that have both. The methods disagree on it if two put it in opposite orders, each by more than any stated margin, and it's otherwise too close to tell if one is within that margin. Signs are counted likewise. A percentage is null where the mean size is within the margin. Agreement between methods doesn't show that they're right.", "quantities": [{"quantity": "the barrier from the start, in eV", "methods_and_checks": ["Plane-wave PAW DFT, with waves that fade out about a cutoff of 510 eV and end at 561, the one k-point (¼, ¼, ¼) and 0.01 eV of Gaussian smearing. A learned potential proposed each route, and r²SCAN and HSE06 each relaxed its ends and its elastic band, unless a member's note says otherwise. The other hybrids are single points on HSE06's path, and the other functionals on r²SCAN's. Each member has its own lowest route, so the partner atoms can differ, as well as what the series changes. A route has a start and an end. Each is this route's own local minimum, with the reactants or the products side by side, and their lowest form can lie well under it. Against 10 measured activation energies of H₂'s reaction with dangling bonds and of the H's loss, with zero-point terms, HSE06 was 0.35 eV off on average (16% of their size). That missed our marks, but beat predicting no change between like cases. The others' mean misses were: HISS 0.36 eV (17%), r²SCAN 0.39 eV (18%). At the Si and Ge of a channel, its barriers counted from H₂ in the gas were on average 0.33 eV too low (21%), and its energies to free an H atom 0.48 eV too high (18%). Some of the measured barriers count from H₂ dissolved in the oxide, which could move that first error by 0.1 eV (6%) either way. Those are all in Si, SiGe, SiC or SiO₂, and no other material's, passivant's or step's energy was checked. On Al₂O₃ on Al₀.₂₅Ga₀.₇₅N(0001): The disorder of so small a cell leaves a built-in field of about 0.6 V/nm in the film, in HSE06, which shifts its levels with depth. The Al₂O₃ has partly ordered, following the crystal, with its O in five planes, so it is no true glass, though its band edges are taken as the glass's."], "members": [{"member": "at a depth of 1.1 Å (O187, which was bonded to three Al)", "note": "In r²SCAN another route's end, with the products placed otherwise, lies 0.05 eV under this one's, so the barrier from there is that much higher.", "HSE06": 2.16, "HISS": 2.41, "r²SCAN": 2.19}, {"member": "at a depth of 1.7 Å (O254, which was bonded to three Al)", "note": "In HSE06 and r²SCAN the top still has the end's bonds unstretched. They change between other images, where a top of their own wasn't climbed, and could be higher. In r²SCAN another route's end, with the products placed otherwise, lies 0.08 eV under this one's, so the barrier from there is that much higher.", "HSE06": 3.13, "HISS": 3.26, "r²SCAN": 3.36}, {"member": "at a depth of 2.9 Å (O184, which was bonded to three Al)", "note": "The two paths differ in whether O175–Al241 changes, so some of the functionals' spread may come from that.", "HSE06": 2.34, "HISS": 2.64, "r²SCAN": 2.38}, {"member": "at a depth of 4.7 Å (O263, which was bonded to three Al)", "HSE06": 3.12, "HISS": 3.4, "r²SCAN": 3.18}], "agreement": {"margin": 0.05, "all methods": {"on_each_member's_sign": {"agree": 4, "disagree": 0}, "on_each_pair's_order": {"agree": 5, "disagree": 1}}, "HISS against HSE06": {"on_each_member's_sign": {"agree": 4, "disagree": 0}, "on_each_pair's_order": {"agree": 5, "disagree": 0, "too_close_to_tell": 1}, "mean_difference": 0.24, "mean_absolute_difference_as_percent_of_the_mean_size": 8.9, "mean_absolute_difference_in_changes_between_members_as_percent_of_their_mean_size": 14.6}, "r²SCAN against HSE06": {"on_each_member's_sign": {"agree": 4, "disagree": 0}, "on_each_pair's_order": {"agree": 5, "disagree": 0, "too_close_to_tell": 1}, "mean_difference": 0.09, "mean_absolute_difference_as_percent_of_the_mean_size": 3.3, "mean_absolute_difference_in_changes_between_members_as_percent_of_their_mean_size": 16.8}}}, {"quantity": "the reverse barrier, in eV", "methods_and_checks": ["Plane-wave PAW DFT, with waves that fade out about a cutoff of 510 eV and end at 561, the one k-point (¼, ¼, ¼) and 0.01 eV of Gaussian smearing. A learned potential proposed each route, and r²SCAN and HSE06 each relaxed its ends and its elastic band, unless a member's note says otherwise. The other hybrids are single points on HSE06's path, and the other functionals on r²SCAN's. Each member has its own lowest route, so the partner atoms can differ, as well as what the series changes. A route has a start and an end. Each is this route's own local minimum, with the reactants or the products side by side, and their lowest form can lie well under it. Against 10 measured activation energies of H₂'s reaction with dangling bonds and of the H's loss, with zero-point terms, HSE06 was 0.35 eV off on average (16% of their size). That missed our marks, but beat predicting no change between like cases. The others' mean misses were: HISS 0.36 eV (17%), r²SCAN 0.39 eV (18%). At the Si and Ge of a channel, its barriers counted from H₂ in the gas were on average 0.33 eV too low (21%), and its energies to free an H atom 0.48 eV too high (18%). Some of the measured barriers count from H₂ dissolved in the oxide, which could move that first error by 0.1 eV (6%) either way. Those are all in Si, SiGe, SiC or SiO₂, and no other material's, passivant's or step's energy was checked. On Al₂O₃ on Al₀.₂₅Ga₀.₇₅N(0001): The disorder of so small a cell leaves a built-in field of about 0.6 V/nm in the film, in HSE06, which shifts its levels with depth. The Al₂O₃ has partly ordered, following the crystal, with its O in five planes, so it is no true glass, though its band edges are taken as the glass's."], "members": [{"member": "at a depth of 1.1 Å (O187, which was bonded to three Al)", "note": "In r²SCAN another route's end, with the products placed otherwise, lies 0.05 eV under this one's, so the barrier from there is that much higher.", "HSE06": 0.88, "HISS": 1.12, "r²SCAN": 0.72}, {"member": "at a depth of 1.7 Å (O254, which was bonded to three Al)", "note": "In HSE06 and r²SCAN the top still has the end's bonds unstretched. They change between other images, where a top of their own wasn't climbed, and could be higher. In r²SCAN another route's end, with the products placed otherwise, lies 0.08 eV under this one's, so the barrier from there is that much higher.", "HSE06": 0.67, "HISS": 0.58, "r²SCAN": 0.75}, {"member": "at a depth of 2.9 Å (O184, which was bonded to three Al)", "note": "The two paths differ in whether O175–Al241 changes, so some of the functionals' spread may come from that.", "HSE06": 0.5, "HISS": 0.6, "r²SCAN": 0.33}, {"member": "at a depth of 4.7 Å (O263, which was bonded to three Al)", "HSE06": 0.35, "HISS": 0.35, "r²SCAN": 0.26}], "agreement": {"margin": 0.05, "all methods": {"on_each_member's_sign": {"agree": 4, "disagree": 0}, "on_each_pair's_order": {"agree": 4, "disagree": 0, "too_close_to_tell": 2}}, "HISS against HSE06": {"on_each_member's_sign": {"agree": 4, "disagree": 0}, "on_each_pair's_order": {"agree": 5, "disagree": 0, "too_close_to_tell": 1}, "mean_difference": 0.0625, "mean_absolute_difference_as_percent_of_the_mean_size": 17.9, "mean_absolute_difference_in_changes_between_members_as_percent_of_their_mean_size": 61.9}, "r²SCAN against HSE06": {"on_each_member's_sign": {"agree": 4, "disagree": 0}, "on_each_pair's_order": {"agree": 5, "disagree": 0, "too_close_to_tell": 1}, "mean_difference": -0.085, "mean_absolute_difference_as_percent_of_the_mean_size": 20.8, "mean_absolute_difference_in_changes_between_members_as_percent_of_their_mean_size": 46.6}}}, {"quantity": "the reaction energy, in eV", "methods_and_checks": ["Plane-wave PAW DFT, with waves that fade out about a cutoff of 510 eV and end at 561, the one k-point (¼, ¼, ¼) and 0.01 eV of Gaussian smearing. A learned potential proposed each route, and r²SCAN and HSE06 each relaxed its ends and its elastic band, unless a member's note says otherwise. The other hybrids are single points on HSE06's path, and the other functionals on r²SCAN's. Each member has its own lowest route, so the partner atoms can differ, as well as what the series changes. A route has a start and an end. Each is this route's own local minimum, with the reactants or the products side by side, and their lowest form can lie well under it. Against 10 measured activation energies of H₂'s reaction with dangling bonds and of the H's loss, with zero-point terms, HSE06 was 0.35 eV off on average (16% of their size). That missed our marks, but beat predicting no change between like cases. The others' mean misses were: HISS 0.36 eV (17%), r²SCAN 0.39 eV (18%). At the Si and Ge of a channel, its barriers counted from H₂ in the gas were on average 0.33 eV too low (21%), and its energies to free an H atom 0.48 eV too high (18%). Some of the measured barriers count from H₂ dissolved in the oxide, which could move that first error by 0.1 eV (6%) either way. Those are all in Si, SiGe, SiC or SiO₂, and no other material's, passivant's or step's energy was checked. On Al₂O₃ on Al₀.₂₅Ga₀.₇₅N(0001): The disorder of so small a cell leaves a built-in field of about 0.6 V/nm in the film, in HSE06, which shifts its levels with depth. The Al₂O₃ has partly ordered, following the crystal, with its O in five planes, so it is no true glass, though its band edges are taken as the glass's."], "members": [{"member": "at a depth of 1.1 Å (O187, which was bonded to three Al)", "note": "In r²SCAN another route's end, with the products placed otherwise, lies 0.05 eV under this one's, so the barrier from there is that much higher.", "HSE06": 1.28, "HISS": 1.3, "r²SCAN": 1.47}, {"member": "at a depth of 1.7 Å (O254, which was bonded to three Al)", "note": "In HSE06 and r²SCAN the top still has the end's bonds unstretched. They change between other images, where a top of their own wasn't climbed, and could be higher. In r²SCAN another route's end, with the products placed otherwise, lies 0.08 eV under this one's, so the barrier from there is that much higher.", "HSE06": 2.46, "HISS": 2.68, "r²SCAN": 2.61}, {"member": "at a depth of 2.9 Å (O184, which was bonded to three Al)", "note": "The two paths differ in whether O175–Al241 changes, so some of the functionals' spread may come from that.", "HSE06": 1.84, "HISS": 2.04, "r²SCAN": 2.04}, {"member": "at a depth of 4.7 Å (O263, which was bonded to three Al)", "HSE06": 2.77, "HISS": 3.05, "r²SCAN": 2.92}], "agreement": {"margin": 0.05, "all methods": {"on_each_member's_sign": {"agree": 4, "disagree": 0}, "on_each_pair's_order": {"agree": 6, "disagree": 0}}, "HISS against HSE06": {"on_each_member's_sign": {"agree": 4, "disagree": 0}, "on_each_pair's_order": {"agree": 6, "disagree": 0}, "mean_difference": 0.18, "mean_absolute_difference_as_percent_of_the_mean_size": 8.6, "mean_absolute_difference_in_changes_between_members_as_percent_of_their_mean_size": 15.7}, "r²SCAN against HSE06": {"on_each_member's_sign": {"agree": 4, "disagree": 0}, "on_each_pair's_order": {"agree": 6, "disagree": 0}, "mean_difference": 0.172, "mean_absolute_difference_as_percent_of_the_mean_size": 8.3, "mean_absolute_difference_in_changes_between_members_as_percent_of_their_mean_size": 3.7}}}]}